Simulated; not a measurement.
{"formula": "Ca2MgAl", "space_group": "Fm-3m", "property": "plasma frequency and Fermi velocity", "method": {"name": "r²SCAN", "program": "The DFT code and BoltzTraP2 26.3.1", "known_error": "In our tests on 28 metals, its plasma frequencies missed the measured ones by 13% in the median and were mostly too high, most of all in the magnets Fe and FeSn, at 1.7 and 2.6 times the measured."}, "notes": ["BoltzTraP2 interpolated the bands from 413 irreducible k-points. The sums over the Fermi surface are at 300 K, without spin–orbit coupling. The plasma frequency is Drude's, unscreened. All electrons are taken to have one mean free path λ, which isn't calculated. Correlations that make electrons heavier are left out."], "values": {"plasma_frequency_eV": 4.64, "rms_fermi_velocity_1e5_m_per_s": 7.08, "resistivity_times_mean_free_path_1e-16_ohm_m2": 16.3}, "structure": {"cell": {"a": 7.632}, "sites": [["Ca", "8c", 0.25, 0.25, 0.25], ["Mg", "4a", 0, 0, 0], ["Al", "4b", 0.5, 0.5, 0.5]], "relaxed_in": "r²SCAN", "starting_structure": "a calculated one from the Alexandria database"}, "ground_state": {"method": "r²SCAN", "program": "dft", "energy_above_hull_meV_per_atom": 35, "magnetic_order": "none"}, "notes_on_the_results": {"notes": ["On their own k-mesh, these sums have 0.46 states per eV and atom at the Fermi level."]}, "run_times": {"this_property": ["r²SCAN single point with band energies, 7 runs (4 atoms, 432 k-points): from 7 s (bands at 35 k-points) to 18 s (bands at 320 k-points) on 4 vCPUs (AMD EPYC), summing to 92 s.", "BoltzTraP2, band interpolation and Boltzmann transport, 4 runs (4 atoms, 4 bands): from 8 s (72 irreducible k-points) to 9 s (35 irreducible k-points) on 4 vCPUs (Intel Xeon), summing to 33 s.", "Together these used 8.3 vCPU-minutes."]}}